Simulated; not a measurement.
{"material": "R-3m PtCoO₂(0001) on Pm-3m YPd₃(111)", "family": "joints between two conductors", "design": {"substrate": "YPd3", "film": "PtCoO2", "fit": 1}, "method": "One abrupt interface between two stoichiometric slabs in vacuum, at 0 K, with the film strained to the substrate. Indices are on the axes of each space group's standard setting. Each crystal was relaxed beforehand in r²SCAN+rVV10 in VASP. The learned potential PET-MAD ranked its faces and endings, and with D3 chose the arrangement, and but for magnetic metals and some other magnets set the film's thinning and inner displacements and each slab's far face, which DFT holds as they are. r²SCAN+rVV10 in our DFT code (PAW, 480 eV, dipole correction) relaxed up to 6 Å on each side of the interface, and the same atoms of each slab alone, for up to three pairs of endings. The values are those of the pair with the highest work of separation less the cost of its two cuts, which is the potential's less what the bare slabs gain in DFT.", "check_against_measurements": {"summary": "The works were compared with published values for 30 pairs. The 6 pairs of solid elements, whose values rest on estimated surface energies, were 0.27 J/m² off (root mean square), but the 24 of a metal on a carbide, nitride or boride, mostly measured as liquid drops and then raised by 28% (the median by which the solid metals' calculated surface energies exceed their liquids' measured surface tensions), were 1.3 J/m² too high on average, and their differences hardly beat predicting none (1.15 against 1.26 J/m²). The work functions of 41 faces, nearly all of elements, were 0.31 eV off, and 0.11 eV too low on average. Works between other compounds, and the distance, are unchecked. About a fifth of the library was added after this comparison: most of its magnets, ordered alloys and semimetals, every crystal of over 24 atoms, and those with Pr, Nd or a noble gas.", "properties": {"work of separation": {"bar": "missed, with an error in a change of 1.18 J/m², against a bar of 0.45 and 1.44 for predicting no change", "least_change_taken_as_resolved": "1.45 J/m²"}, "contact potential": {"bar": "missed, with an error in a change of 0.41 eV, against a bar of 0.30 and 0.82 for predicting no change", "least_change_taken_as_resolved": "0.45 eV"}}}, "warnings": ["Nothing tests how far the two crystals would react in time, or whether this interface could be grown. Other faces, endings or oxygen contents can give very different values."], "substrate": {"formula": "YPd3", "space_group": "Pm-3m", "lattice_lengths_A": [4.083, 4.083, 4.083], "face": "(111)", "cells_in_the_ending": 1, "outer_planes_before_relaxing": "YPd₃, YPd₃ at 2.4 Å", "on_the_relaxed_bare_face": "each element's outermost atom lies at a depth of 0.0 Å for Y and 0.1 Å for Pd", "bare_work_function_eV": 4.15}, "film": {"formula": "PtCoO2", "space_group": "R-3m", "lattice_lengths_A": [2.815, 2.815, 17.819], "face": "(0001)", "cells_in_the_ending": 1, "outer_planes_before_relaxing": "Pt, O at 2.0 Å, Co at 3.0 Å", "on_the_relaxed_bare_face": "each element's outermost atom lies at a depth of 0.0 Å for Pt, 2.0 Å for O and 3.0 Å for Co", "note": "The lattice lengths are the unstrained crystal's, and the bare levels the strained film's.", "bare_work_function_eV": 5.02}, "fit": "4 cells of PtCoO₂(0001) on 1 of YPd₃(111), with [2-1-10] along [10-1], in 28.9 Å² and 52 atoms; the film is strained by +2.5% and +2.5% in the plane and −0.8% along its normal", "values": {"work_of_separation_J_per_m2": 4.89, "shortest_distance_across_A": 2.77, "contact_potential_eV": 0.88}, "standard_errors": {}, "definitions": {"work_of_separation_J_per_m2": "The energy to part the interface into two relaxed slabs, with the film still strained.", "shortest_distance_across_A": "The shortest distance between an atom of the substrate and one of the film.", "contact_potential_eV": "The film's work function less the substrate's, on the bare faces that join."}, "search": ["the learned potential PET-MAD, with D3's dispersion, relaxed 32 placings of 2 pairs of endings, and has a work of separation of 4.84 J/m² for this one", "YPd₃ ends, before relaxing and in one cell of its face, in YPd₃, YPd₃ at 2.4 Å", "PtCoO₂ ends, before relaxing and in one cell of its face, in Pt, O at 2.0 Å, Co at 3.0 Å"], "other_endings": [], "bonding": "shortest distance across 2.77 Å (Pt–Pd, the film's atom first); contacts within 1.17 times their covalent radii and 0.7 Å of both atoms' shortest: Pt–Pd 31.2 per nm² at 2.77–2.80 Å, Pt–Y 10.4 per nm² at 2.87 Å", "structure": {"cell_A": [[5.774, 0.0, 0.0], [-2.887, 5.001, 0.0], [0.0, 0.0, 34.56]], "symbols": "Y Pd Pd Pd Y Pd Pd Pd Y Pd Pd Pd Y Pd Pd Pd Y Pd Pd Pd O Co O Pt O Co O Pt O Co O Pt O Co O Pt O Co O Pt O Co O Pt O Co O Pt O Co O Pt", "substrate_atoms": 20, "positions_from_the_learned_potential_A": [[0.0, 3.34, 6.57], [4.33, 0.84, 6.68], [2.89, 3.34, 6.68], [1.44, 0.84, 6.68], [5.77, 0.0, 8.98], [1.43, 2.51, 8.96], [-0.0, 4.99, 8.96], [-1.43, 2.51, 8.96], [2.89, 1.67, 11.32], [-1.44, 4.17, 11.32], [0.0, 1.67, 11.32], [1.44, 4.17, 11.32], [-0.0, 3.33, 13.67], [4.33, 0.83, 13.65], [2.89, 3.33, 13.65], [1.45, 0.83, 13.65], [2.88, 5.0, 15.97], [1.46, 2.49, 16.02], [2.88, 0.01, 16.02], [4.31, 2.49, 16.02], [1.44, 2.49, 27.99], [1.44, 4.16, 27.15], [4.33, 0.82, 26.18], [4.33, 0.82, 24.21], [4.33, 0.83, 22.21], [1.44, 2.49, 21.27], [1.45, 4.17, 20.35], [1.38, 4.13, 18.25], [2.88, 4.99, 27.99], [-0.01, 1.66, 27.15], [-0.0, 3.32, 26.18], [-0.0, 3.33, 24.21], [-0.0, 3.33, 22.21], [2.88, 4.99, 21.28], [-0.0, 1.65, 20.35], [-0.0, 1.73, 18.25], [4.32, 2.49, 27.99], [-1.45, 4.16, 27.15], [1.44, 0.82, 26.18], [1.44, 0.82, 24.21], [1.44, 0.83, 22.21], [4.33, 2.49, 21.27], [-1.46, 4.17, 20.35], [-1.38, 4.13, 18.25], [-0.01, 4.99, 27.99], [2.88, 1.66, 27.15], [2.88, 3.32, 26.18], [2.88, 3.33, 24.21], [2.88, 3.33, 22.21], [-0.0, 4.99, 21.27], [2.88, 1.66, 20.34], [2.89, 1.66, 18.26]], "relaxed_positions_A": [[0.0, 3.34, 6.57], [4.33, 0.84, 6.68], [2.89, 3.34, 6.68], [1.44, 0.84, 6.68], [5.77, 0.0, 8.98], [1.43, 2.51, 8.96], [-0.0, 4.99, 8.96], [-1.43, 2.51, 8.96], [2.89, 1.67, 11.32], [-1.44, 4.17, 11.32], [0.0, 1.67, 11.32], [1.44, 4.17, 11.32], [-0.0, 3.33, 13.66], [4.32, 0.84, 13.66], [2.89, 3.33, 13.66], [1.45, 0.83, 13.66], [2.88, 5.0, 15.97], [1.45, 2.49, 16.02], [2.88, 0.01, 16.02], [4.32, 2.49, 16.02], [1.44, 2.5, 27.99], [1.44, 4.16, 27.15], [4.33, 0.83, 26.18], [4.33, 0.83, 24.21], [4.33, 0.83, 22.21], [1.44, 2.49, 21.27], [1.45, 4.17, 20.34], [1.38, 4.13, 18.25], [2.88, 5.0, 27.99], [-0.01, 1.66, 27.15], [-0.0, 3.33, 26.18], [-0.0, 3.33, 24.21], [-0.0, 3.33, 22.21], [2.88, 5.0, 21.27], [-0.0, 1.65, 20.34], [-0.0, 1.73, 18.25], [4.33, 2.5, 27.99], [-1.45, 4.16, 27.15], [1.44, 0.83, 26.18], [1.44, 0.83, 24.21], [1.44, 0.83, 22.21], [4.33, 2.49, 21.27], [-1.46, 4.17, 20.34], [-1.39, 4.13, 18.25], [-0.01, 5.0, 27.99], [2.88, 1.66, 27.15], [2.88, 3.33, 26.18], [2.88, 3.33, 24.21], [2.88, 3.33, 22.21], [-0.0, 5.0, 21.27], [2.88, 1.66, 20.33], [2.89, 1.66, 18.28]], "largest_force_eV_per_A": 0.015}, "run_times": ["structure search with the learned potential PET-MAD and D3 (52 atoms): 141 s on 16 vCPUs (AMD EPYC).", "r²SCAN+rVV10 relaxation of a slab in our DFT code, 3 runs (20 to 52 atoms): 34 to 188 s each on 16 vCPUs (AMD EPYC).", "r²SCAN+rVV10 single point of a slab in our DFT code, 3 runs (20 to 52 atoms): 15 to 94 s each on 16 vCPUs (AMD EPYC, Intel Xeon)."]}